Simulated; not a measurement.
{"formula": "BaAu4Ge2", "space_group": "C2/m", "property": "electric field gradients and quadrupole couplings", "method": {"name": "r²SCAN", "program": "dft", "known_error": "These runs use's own PAW data, which differ from the ground state's."}, "notes": ["The gradients are for atoms at rest. Vzz is the tensor's principal value of largest size. A coupling is the size of eQVzz/h, for the isotope's tabulated quadrupole moment Q (Stone, IAEA, INDC(NDS)-0833, 2021).", "Spin–orbit coupling is left out, which can move the gradients at and beside Au. In our tests it moved some heavy elements' by next to nothing, and Bi's in Bi₂Se₃ by over half."], "caution": "Some of these results are doubtful; see the notes after them.", "values": {"sites": {"Ba": {"Vzz_1e21_V_per_m2": -3.72, "asymmetry": 0.99, "isotope": "137Ba", "quadrupole_coupling_size_MHz": 21.2, "highest_NQR_line_MHz": 12.3}, "Au": {"Vzz_1e21_V_per_m2": -22.6, "asymmetry": 0.44, "Vzz_axis": "at 20° to its shortest bond (to Ge)", "isotope": "197Au", "quadrupole_coupling_size_MHz": 298, "highest_NQR_line_MHz": 154}, "Ge": {"Vzz_1e21_V_per_m2": 8.35, "asymmetry": 0.05, "isotope": "73Ge", "quadrupole_coupling_size_MHz": 39.6, "highest_NQR_line_MHz": 6.6}}}, "structure": {"cell": {"a": 7.245, "b": 6.509, "c": 6.975, "beta": 105.48}, "sites": [["Ba", "2a", 0, 0, 0], ["Au", "8j", 0.1654, 0.2345, 0.662], ["Ge", "4i", 0.4616, 0, 0.7934]], "relaxed_in": "r²SCAN", "starting_structure": "a calculated one from the Alexandria database"}, "ground_state": {"method": "r²SCAN", "program": "dft", "energy_above_hull_meV_per_atom": 63, "magnetic_order": "none"}, "notes_on_the_results": {"notes": ["By Löwdin's projections in the DFT code, Au's d orbitals hold 9.69 electrons, and dxy + dx²−y² − (dxz + dyz)/2 − dz² is +0.08, with z along the axis of Vzz. These counts move charge from anions to cations, so they compare only between sites with like neighbours, and to about 0.03 electron. A positive imbalance makes Vzz more positive, but uneven p orbitals, which aren't counted, often outweigh it.", "The gradient at Au is less sure than the known error says. Those of linear gold(I) were 11 to 38% too small, and those of square-planar gold(III) up to 1.9 mm/s off, most of all where the measured one is near zero.", "At Ba and Ge, a coarser mesh of k-points may change the gradient by up to a quarter, or by 0.04 × 10²¹ V/m² where it is small.", "Where the asymmetry is near 1, Vzz's sign and axis say little."]}, "run_times": {"this_property": ["r²SCAN single point with electric field gradients (7 atoms, 2,888 k-points): 1.9 min on 16 vCPUs (Intel Xeon).", "r²SCAN single point with electric field gradients on a coarser k-mesh as a check (7 atoms, 1,296 k-points): 1.8 min on 4 vCPUs (Intel Xeon).", "r²SCAN single point (7 atoms, 600 k-points): 20 s on 16 vCPUs (Intel Xeon).", "Together these used 43 vCPU-minutes."]}}